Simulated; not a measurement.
{"formula": "LaPdAuAl2", "space_group": "P4/nmm", "property": "Bader charges", "method": {"name": "r²SCAN, with Bader's analysis of the density", "program": "our DFT code", "known_error": "In our tests on over 100 crystals, our DFT code's and VASP's mean charges of an element differed by 0.01 e in the median, and by about 0.3 e at most, in perchlorates, where our DFT code's match a calculation with all the electrons."}, "notes": ["A Bader charge is not an oxidation state: in a salt it's usually smaller, and in an alloy it also counts how the atoms share the space.", "Our own script averages the atoms' charges, and gives any maximum of the density on a bond between two like atoms of a non-metal or metalloid to those atoms.", "Electrons between the atoms, as in an electride, count as an atom's unless the density has a maximum there.", "The values leave out spin–orbit coupling."], "values": {"mean_charges_e": {"La": 1.6, "Pd": -1.76, "Au": -2.92, "Al": 1.54}, "mean_basin_volumes_Å3": {"La": 22.1, "Pd": 25.8, "Au": 34.7, "Al": 9.3}}, "structure": {"origin_choice": 2, "cell": {"a": 4.426, "c": 10.33}, "sites": [["La", "2c", 0.25, 0.25, 0.2475], ["Pd", "2a", 0.75, 0.25, 0], ["Au", "2c", 0.25, 0.25, 0.6349], ["Al", "2b", 0.75, 0.25, 0.5], ["Al", "2c", 0.25, 0.25, 0.8843]], "relaxed_in": "r²SCAN", "starting_structure": "a calculated one from the Open Quantum Materials Database"}, "ground_state": {"method": "r²SCAN", "program": "our DFT code", "energy_above_hull_meV_per_atom": 0, "magnetic_order": "none"}, "run_times": {"this_property": ["Our DFT code, r²SCAN single point with Bader charges (10 atoms, 432 k-points): 26 s on 4 vCPUs (AMD EPYC)."]}}